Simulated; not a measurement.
{"series": "Monolayers with I on the site of an atom", "what_changes": "the host", "about": "These values are gathered from the members' own records, and the series may have further members that aren't given here. A pair of members is compared in the methods that have both. The methods disagree on it if two put it in opposite orders, each by more than any stated margin, and it's otherwise too close to tell if one is within that margin. Signs are counted likewise. A percentage is null where the mean size is within the margin. Agreement between methods doesn't show that they're right.", "quantities": [{"quantity": "the neutral defect's formation energy, with every element from its own phase, in eV", "methods_and_checks": ["Plane-wave DFT, of single defects or pairs in free-standing monolayers, in cells of 72 to 252 sites at Γ, with no spin–orbit coupling. Each charge's lowest shape and spin was searched for, and charged cells are corrected to a lone defect. HSE06, r²SCAN+rVV10 and rev-vdW-DF2 are relaxed on their own lattices. The screened hybrid, whose exact exchange follows the sheet's screening, is a single point on HSE06's structure. X_Y is X on a site of Y, v a vacancy, ad an adatom and i an interstitial. The levels missed their lab check, by about 15% of the gap against 12 that were measured on substrates, and ordered those no better than chance. HSE06's type of doping was right in 24 of 26 cases. No formation energy was checked against a measurement."], "members": [{"member": "I_P in phosphorene", "note": "The defect bends or strains the whole cell, so its energies depend on the cell's size, and a substrate would change them.", "HSE06": 1.37, "r²SCAN+rVV10": 1.41, "rev-vdW-DF2": 1.18}, {"member": "I_As in arsenene", "note": "The defect overlaps its images, so this value depends on the cell's size. In r²SCAN+rVV10 it moves by +0.25 eV from Γ to the zone's boundary. The defect bends or strains the whole cell, so its energies depend on the cell's size, and a substrate would change them.", "HSE06": 1.36, "r²SCAN+rVV10": 1.31, "rev-vdW-DF2": 1.06}, {"member": "I_Sb in antimonene", "note": "The defect overlaps its images, so this value depends on the cell's size. In r²SCAN+rVV10 it moves by +0.19 eV from Γ to the zone's boundary. The defect bends or strains the whole cell, so its energies depend on the cell's size, and a substrate would change them.", "HSE06": 0.73, "r²SCAN+rVV10": 0.67, "rev-vdW-DF2": 0.53}], "agreement": {"margin": 0.1, "all methods": {"on_each_member's_sign": {"agree": 3, "disagree": 0}, "on_each_pair's_order": {"agree": 2, "disagree": 0, "too_close_to_tell": 1}}, "r²SCAN+rVV10 against HSE06": {"on_each_member's_sign": {"agree": 3, "disagree": 0}, "on_each_pair's_order": {"agree": 2, "disagree": 0, "too_close_to_tell": 1}, "mean_difference": -0.0233, "mean_absolute_difference_as_percent_of_the_mean_size": 4.3, "mean_absolute_difference_in_changes_between_members_as_percent_of_their_mean_size": 15.6}, "rev-vdW-DF2 against HSE06": {"on_each_member's_sign": {"agree": 3, "disagree": 0}, "on_each_pair's_order": {"agree": 2, "disagree": 0, "too_close_to_tell": 1}, "mean_difference": -0.23, "mean_absolute_difference_as_percent_of_the_mean_size": 19.9, "mean_absolute_difference_in_changes_between_members_as_percent_of_their_mean_size": 17.2}}}, {"quantity": "the (+1/0) level, in eV above the middle of each method's own gap", "methods_and_checks": ["Plane-wave DFT, of single defects or pairs in free-standing monolayers, in cells of 72 to 252 sites at Γ, with no spin–orbit coupling. Each charge's lowest shape and spin was searched for, and charged cells are corrected to a lone defect. HSE06, r²SCAN+rVV10 and rev-vdW-DF2 are relaxed on their own lattices. The screened hybrid, whose exact exchange follows the sheet's screening, is a single point on HSE06's structure. X_Y is X on a site of Y, v a vacancy, ad an adatom and i an interstitial. The levels missed their lab check, by about 15% of the gap against 12 that were measured on substrates, and ordered those no better than chance. HSE06's type of doping was right in 24 of 26 cases. No formation energy was checked against a measurement."], "members": [{"member": "I_P in phosphorene", "note": "No such level was found in or near the gap."}, {"member": "I_As in arsenene", "note": "HSE06's gap is 2.27 eV. The defect overlaps its images, so this value depends on the cell's size. In r²SCAN+rVV10 it moves by -0.15 eV from Γ to the zone's boundary. At the charge +1, r²SCAN+rVV10 has another shape or spin than HSE06, and rev-vdW-DF2 starts from that.", "HSE06": -1.13, "screened hybrid": -1.13, "r²SCAN+rVV10": -1.19, "rev-vdW-DF2": -1.09}, {"member": "I_Sb in antimonene", "note": "HSE06's gap is 1.80 eV. At the charge +1 the carrier is lower when spread over the cell in r²SCAN+rVV10, where a higher state that holds it is counted.", "HSE06": -1.08, "screened hybrid": -1.08, "r²SCAN+rVV10": -1.14, "rev-vdW-DF2": -1.15}], "agreement": {"margin": 0.1, "all methods": {"on_each_member's_sign": {"agree": 2, "disagree": 0}, "on_each_pair's_order": {"agree": 0, "disagree": 0, "too_close_to_tell": 1}}, "screened hybrid against HSE06": {"on_each_member's_sign": {"agree": 2, "disagree": 0}, "on_each_pair's_order": {"agree": 0, "disagree": 0, "too_close_to_tell": 1}, "mean_difference": 0.0, "mean_absolute_difference_as_percent_of_the_mean_size": 0.0, "mean_absolute_difference_in_changes_between_members_as_percent_of_their_mean_size": null}, "r²SCAN+rVV10 against HSE06": {"on_each_member's_sign": {"agree": 2, "disagree": 0}, "on_each_pair's_order": {"agree": 0, "disagree": 0, "too_close_to_tell": 1}, "mean_difference": -0.06, "mean_absolute_difference_as_percent_of_the_mean_size": 5.4, "mean_absolute_difference_in_changes_between_members_as_percent_of_their_mean_size": null}, "rev-vdW-DF2 against HSE06": {"on_each_member's_sign": {"agree": 2, "disagree": 0}, "on_each_pair's_order": {"agree": 0, "disagree": 0, "too_close_to_tell": 1}, "mean_difference": -0.015, "mean_absolute_difference_as_percent_of_the_mean_size": 5.0, "mean_absolute_difference_in_changes_between_members_as_percent_of_their_mean_size": null}}}, {"quantity": "the (0/-1) level, in eV above the middle of each method's own gap", "methods_and_checks": ["Plane-wave DFT, of single defects or pairs in free-standing monolayers, in cells of 72 to 252 sites at Γ, with no spin–orbit coupling. Each charge's lowest shape and spin was searched for, and charged cells are corrected to a lone defect. HSE06, r²SCAN+rVV10 and rev-vdW-DF2 are relaxed on their own lattices. The screened hybrid, whose exact exchange follows the sheet's screening, is a single point on HSE06's structure. X_Y is X on a site of Y, v a vacancy, ad an adatom and i an interstitial. The levels missed their lab check, by about 15% of the gap against 12 that were measured on substrates, and ordered those no better than chance. HSE06's type of doping was right in 24 of 26 cases. No formation energy was checked against a measurement."], "members": [{"member": "I_P in phosphorene", "note": "HSE06's gap is 1.60 eV.", "HSE06": 0.9, "screened hybrid": 0.75, "r²SCAN+rVV10": 0.68, "rev-vdW-DF2": 0.73}, {"member": "I_As in arsenene", "note": "HSE06's gap is 2.27 eV.", "HSE06": 0.69, "screened hybrid": 0.63, "r²SCAN+rVV10": 0.65, "rev-vdW-DF2": 0.7}, {"member": "I_Sb in antimonene", "note": "HSE06's gap is 1.80 eV.", "HSE06": 0.66, "screened hybrid": 0.61, "r²SCAN+rVV10": 0.61, "rev-vdW-DF2": 0.65}], "agreement": {"margin": 0.1, "all methods": {"on_each_member's_sign": {"agree": 3, "disagree": 0}, "on_each_pair's_order": {"agree": 0, "disagree": 0, "too_close_to_tell": 3}}, "screened hybrid against HSE06": {"on_each_member's_sign": {"agree": 3, "disagree": 0}, "on_each_pair's_order": {"agree": 2, "disagree": 0, "too_close_to_tell": 1}, "mean_difference": -0.0867, "mean_absolute_difference_as_percent_of_the_mean_size": 11.6, "mean_absolute_difference_in_changes_between_members_as_percent_of_their_mean_size": 41.7}, "r²SCAN+rVV10 against HSE06": {"on_each_member's_sign": {"agree": 3, "disagree": 0}, "on_each_pair's_order": {"agree": 0, "disagree": 0, "too_close_to_tell": 3}, "mean_difference": -0.103, "mean_absolute_difference_as_percent_of_the_mean_size": 13.8, "mean_absolute_difference_in_changes_between_members_as_percent_of_their_mean_size": 75.0}, "rev-vdW-DF2 against HSE06": {"on_each_member's_sign": {"agree": 3, "disagree": 0}, "on_each_pair's_order": {"agree": 0, "disagree": 0, "too_close_to_tell": 3}, "mean_difference": -0.0567, "mean_absolute_difference_as_percent_of_the_mean_size": 8.4, "mean_absolute_difference_in_changes_between_members_as_percent_of_their_mean_size": 75.0}}}]}